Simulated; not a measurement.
{"formula": "NaInSi2O6", "space_group": "C2/c", "property": "phonon spectrum", "method": {"name": "harmonic phonons by finite displacements in r²SCAN", "program": "The DFT code for the forces and phonopy 4.13 for the interpolation, with our own scripts for the force constants and sums", "known_error": "In our tests of r²SCAN on insulators without moments, the highest optical frequency at Γ, without any longitudinal shift, was typically 1.3% from the measured one (91 crystals) and the entropy at 298 K 1.2% (62), with nine in ten within about 6 and 4%, but one soft polar mode was 30% too low."}, "notes": ["The force constants are from frozen waves at 6 distinct wavevectors, on a superlattice that is at least 10 Å across.", "The LO–TO splitting is from Born charges and ε∞ found by perturbation theory with r²SCAN.", "The optical frequencies at Γ are without the shift of the longitudinal modes.", "The sums over the modes are given whether or not the crystal survives to each temperature, and leave out anharmonicity and thermal expansion.", "An instability between the calculated wavevectors could be missed, as could a weak one to a uniform strain.", "The Debye temperature is that of a Debye spectrum with the same mean frequency, and can lie far from the usual one, which rests on the sound waves.", "The dispersion's lines are in the reciprocal axes of the conventional cell, and run from Γ up to the wave that doubles the primitive cell. A point with * is interpolated, which is least sure for the lowest branches, and can make a real mode imaginary. At ζ = 0 the longitudinal modes have their shift for that direction.", "Wavevectors q are in the reciprocal axes of the conventional cell.", "The remaining notes are on the crystal's structure and ground state.", "The gap in r²SCAN is typically 20 to 30% too narrow, by our tests."], "values": {"has_imaginary_modes": false, "highest_frequency_cm-1": 1152, "optical_frequencies_at_gamma_cm-1": [92, 105, 115, 122, 132, 137, 147, 148, 165, 183, 190, 196, 204, 207, 219, 222, 254, 267, 270, 288, 302, 312, 314, 341, 359, 360, 363, 365, 376, 378, 392, 446, 453, 457, 489, 491, 520, 526, 528, 543, 544, 620, 654, 726, 740, 855, 868, 891, 935, 937, 968, 1009, 1014, 1021, 1038, 1040, 1045], "highest_longitudinal_frequency_at_gamma_cm-1": 1152, "frequencies_at_zone_boundary_cm-1": {"q = (1, 0, 0)": [58, 96, 107, 113, 117, 120, 124, 132, 146, 168, 173, 174, 179, 184, 188, 206, 209, 228, 231, 272, 276, 285, 287, 292, 297, 304, 335, 340, 358, 359, 371, 375, 382, 402, 436, 436, 457, 487, 489, 519, 523, 528, 537, 566, 636, 662, 732, 735, 863, 878, 899, 935, 937, 991, 998, 1009, 1012, 1020, 1056, 1141], "q = (1/2, 1/2, 0)": [60, 70, 92, 104, 115, 115, 129, 130, 132, 151, 154, 169, 182, 187, 200, 204, 211, 219, 239, 261, 271, 283, 283, 295, 298, 322, 347, 350, 352, 358, 360, 376, 390, 391, 435, 452, 473, 475, 511, 515, 527, 533, 538, 555, 631, 656, 730, 736, 858, 874, 934, 937, 943, 950, 1006, 1014, 1020, 1026, 1059, 1132], "q = (1/2, 1/2, 1/2)": [63, 92, 111, 114, 120, 124, 138, 142, 158, 168, 180, 185, 194, 199, 211, 222, 232, 237, 253, 260, 272, 282, 288, 290, 300, 306, 321, 322, 347, 361, 365, 370, 420, 423, 425, 434, 468, 482, 486, 497, 541, 544, 553, 563, 658, 661, 683, 685, 869, 871, 914, 916, 987, 998, 1015, 1018, 1037, 1039, 1047, 1075], "q = (0, 0, 1/2)": [77, 77, 88, 88, 112, 112, 138, 138, 173, 173, 177, 177, 188, 188, 222, 222, 245, 245, 249, 249, 277, 277, 290, 290, 309, 309, 320, 320, 340, 340, 388, 388, 416, 416, 430, 430, 472, 472, 498, 498, 539, 539, 567, 567, 664, 664, 677, 677, 871, 871, 918, 918, 989, 989, 1022, 1022, 1042, 1042, 1053, 1053], "q = (1, 0, 1/2)": [100, 100, 124, 124, 128, 128, 144, 144, 160, 160, 177, 177, 197, 197, 226, 226, 250, 250, 254, 254, 271, 271, 284, 284, 305, 305, 314, 314, 341, 341, 370, 370, 423, 423, 435, 435, 463, 463, 500, 500, 543, 543, 556, 556, 648, 648, 692, 692, 873, 873, 912, 912, 991, 991, 1015, 1015, 1029, 1029, 1073, 1073]}, "dispersion_cm-1": {"(ζ, 0, 0)": {"ζ = 0": [0, 0, 0, 92, 112, 115, 122, 132, 137, 147, 148, 165, 183, 190, 196, 206, 215, 219, 223, 254, 267, 288, 302, 312, 314, 318, 341, 359, 363, 365, 370, 376, 378, 395, 446, 453, 457, 489, 491, 521, 526, 528, 543, 544, 634, 654, 726, 740, 855, 868, 934, 937, 968, 971, 1009, 1014, 1021, 1038, 1040, 1104], "ζ = 1/2*": [57, 65, 99, 100, 105, 116, 124, 127, 132, 157, 161, 172, 177, 183, 188, 201, 219, 223, 232, 265, 267, 287, 293, 299, 312, 318, 340, 351, 355, 361, 371, 375, 381, 398, 430, 456, 457, 489, 489, 518, 525, 527, 543, 554, 639, 655, 728, 739, 858, 874, 933, 936, 937, 980, 1006, 1008, 1014, 1028, 1052, 1125], "ζ = 1": [58, 96, 107, 113, 117, 120, 124, 132, 146, 168, 173, 174, 179, 184, 188, 206, 209, 228, 231, 272, 276, 285, 287, 292, 297, 304, 335, 340, 358, 359, 371, 375, 382, 402, 436, 436, 457, 487, 489, 519, 523, 528, 537, 566, 636, 662, 732, 735, 863, 878, 899, 935, 937, 991, 998, 1009, 1012, 1020, 1056, 1141]}, "(0, ζ, 0)": {"ζ = 0": [0, 0, 0, 92, 105, 115, 122, 132, 137, 147, 156, 165, 190, 196, 204, 207, 207, 219, 223, 259, 267, 270, 288, 302, 312, 314, 341, 359, 360, 365, 373, 378, 382, 392, 446, 457, 463, 489, 512, 520, 526, 528, 544, 568, 620, 654, 727, 740, 861, 868, 891, 935, 937, 968, 1012, 1014, 1021, 1038, 1045, 1152], "ζ = 1/2*": [49, 78, 106, 108, 113, 118, 118, 129, 136, 139, 166, 166, 175, 197, 198, 205, 214, 215, 229, 267, 272, 277, 289, 296, 302, 312, 341, 348, 352, 364, 368, 375, 387, 394, 438, 449, 473, 473, 512, 514, 525, 530, 538, 567, 629, 659, 731, 736, 862, 873, 894, 935, 937, 978, 1009, 1014, 1017, 1035, 1042, 1147], "ζ = 1": [58, 96, 107, 113, 117, 120, 124, 132, 146, 168, 173, 174, 179, 184, 188, 206, 209, 228, 231, 272, 276, 285, 287, 292, 297, 304, 335, 340, 358, 359, 371, 375, 382, 402, 436, 436, 457, 487, 489, 519, 523, 528, 537, 566, 636, 662, 732, 735, 863, 878, 899, 935, 937, 991, 998, 1009, 1012, 1020, 1056, 1141]}, "(0, 0, ζ)": {"ζ = 0": [0, 0, 0, 92, 107, 115, 122, 132, 137, 147, 148, 165, 183, 190, 196, 204, 211, 219, 223, 254, 268, 284, 288, 302, 312, 314, 341, 359, 363, 365, 365, 376, 378, 392, 446, 453, 489, 491, 520, 526, 528, 543, 544, 554, 620, 654, 726, 740, 855, 868, 897, 937, 968, 1009, 1014, 1021, 1022, 1038, 1040, 1076], "ζ = 1/4*": [45, 55, 93, 99, 105, 116, 139, 141, 158, 161, 167, 168, 187, 189, 195, 211, 225, 226, 247, 259, 259, 271, 287, 296, 301, 307, 328, 349, 350, 366, 373, 376, 398, 402, 428, 464, 480, 490, 505, 512, 533, 537, 547, 570, 626, 655, 708, 719, 860, 886, 886, 950, 960, 1010, 1018, 1019, 1027, 1040, 1044, 1070], "ζ = 1/2": [77, 77, 88, 88, 112, 112, 138, 138, 173, 173, 177, 177, 188, 188, 222, 222, 245, 245, 249, 249, 277, 277, 290, 290, 309, 309, 320, 320, 340, 340, 388, 388, 416, 416, 430, 430, 472, 472, 498, 498, 539, 539, 567, 567, 664, 664, 677, 677, 871, 871, 918, 918, 989, 989, 1022, 1022, 1042, 1042, 1053, 1053]}}, "density_of_states": {"bin_width_cm-1": 100, "percent_of_modes": [4, 20, 17, 14, 10, 9, 4, 2, 4, 6, 9, 1]}, "mean_frequency_cm-1": 457, "mean_frequency_by_element_cm-1": {"Na": 180, "In": 182, "Si": 588, "O": 506}, "debye_temperature_of_the_mean_frequency_K": 877, "widest_gap_cm-1": 115, "branch_groups": [{"branches": 44, "range_cm-1": [0, 575], "kinetic_energy_percent": {"O": 59, "Si": 14, "In": 14, "Na": 14}}, {"branches": 4, "range_cm-1": [620, 740], "kinetic_energy_percent": {"Si": 56, "O": 43}}, {"branches": 12, "range_cm-1": [855, 1152], "kinetic_energy_percent": {"O": 71, "Si": 29}}], "zero_point_energy_meV_per_atom": 85.1, "vibrational_free_energy_meV_per_atom": {"50 K": 85, "100 K": 84, "200 K": 76, "298 K": 62, "600 K": -13, "1000 K": -165}, "vibrational_entropy_J_per_K_mol_atoms": {"50 K": 0.9, "100 K": 3.9, "200 K": 10.7, "298 K": 16.7, "600 K": 30.4, "1000 K": 42.2}, "isochoric_heat_capacity_J_per_K_mol_atoms": {"50 K": 2.2, "100 K": 6.7, "200 K": 13.1, "298 K": 16.9, "600 K": 21.9, "1000 K": 23.7}, "isochoric_specific_heat_at_298_K_J_per_g_K": 0.583, "mean_on_site_force_constant_N_per_m": {"Na": 52, "In": 306, "Si": 726, "O": 325}, "rms_displacement_along_one_axis_at_298_K_Å": {"Na": 0.131, "In": 0.067, "Si": 0.065, "O": 0.085}, "rms_displacement_along_one_axis_at_0_K_Å": {"Na": 0.07, "In": 0.033, "Si": 0.04, "O": 0.056}, "rms_displacement_by_axis_at_298_K_Å": {"Na": {"a": 0.171, "b": 0.112, "c": 0.124}, "In": {"a": 0.067, "b": 0.069, "c": 0.065}, "Si": {"a": 0.064, "b": 0.071, "c": 0.062}, "O": {"a": 0.082, "b": 0.09, "c": 0.082}}}, "structure": {"cell": {"a": 9.934, "b": 9.136, "c": 5.382, "beta": 107.46}, "sites": [["Na", "4e", 0, 0.198, 0.25], ["In", "4e", 0, 0.605, 0.25], ["Si", "8f", 0.208, 0.0864, 0.7497], ["O", "8f", 0.1198, 0.4196, 0.1538], ["O", "8f", 0.1425, 0.2455, 0.6792], ["O", "8f", 0.1509, 0.011, 0.9783]], "relaxed_in": "r²SCAN", "starting_structure": "a calculated one from the Materials Project"}, "ground_state": {"method": "r²SCAN", "program": "dft", "energy_above_hull_meV_per_atom": 0, "magnetic_order": "none"}, "notes_on_the_results": {"notes": ["The zone's boundary is listed only where a wave doubles the cell. The softest mode there has 35% of its kinetic energy on O, 26% on In, 26% on Na and 13% on Si. Na moves furthest."]}, "run_times": {"this_property": ["r²SCAN single point, 33 runs (20 atoms, 64 k-points): 18 to 29 s each on 4 vCPUs (AMD EPYC), summing to 12 min.", "r²SCAN single point, 108 runs (40 atoms, 32 k-points): 9 to 19 s each on 16 vCPUs (AMD EPYC), summing to 27 min.", "r²SCAN DFPT permittivity and Born charges with their ground state (20 atoms, 40 k-points, further k-points of its own for the field's response): 11 s on 16 vCPUs (AMD EPYC).", "phonopy, phonon spectrum and thermal properties from given force constants (20 atoms): 8 s on 4 vCPUs (AMD EPYC).", "phonopy, phonon density of states from given force constants (20 atoms): 4 s on 4 vCPUs (AMD EPYC).", "phonopy, phonon dispersion from given force constants (20 atoms): 2 s on 4 vCPUs (AMD EPYC).", "Together these used 8.0 vCPU-hours."]}}